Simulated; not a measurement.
{"formula": "BaMg2As2", "space_group": "P-3m1", "property": "point defect", "of": {"defect": "Al on Mg's site"}, "method": {"name": "r²SCAN+rVV10 supercell at one k-point, searched from several starting structures in PBEsol, corrected for its size, and set against HSE06's band edges", "program": "VASP 6.6.1, with our DFT code for the band edges and the permittivity, and pydefect 0.10.1 for the correction", "known_error": "Twenty donors' levels were 0.15 eV from measured ones on average, but the seven deeper than 0.1 eV were 0.4 off and the worst 1.4; formation energies were 0.5 eV off for Schottky and Frenkel pairs, nearly all in halides, and a like calculation of neutral oxygen vacancies was 0.8 eV off."}, "notes": ["Charges from +1 to −1 were calculated, in a supercell of 50 atoms whose images lie 10.9 Å apart. There, at one mean-value k-point, away from Γ, VASP relaxed ten defect structures with PBEsol, and then, with r²SCAN+rVV10, the best at each charge that the defect held. A relaxation stops, often at its first step in the second functional, once it is predicted to gain under 4 meV more in the first or 8 meV in the second, and that gain is counted. One that runs out of steps may have up to 50 meV left. The size correction (after Kumagai and Oba) uses a static permittivity of 13.5 to 15.6 by axis.", "Only the nearest neighbours are listed, so longer bonds may be left out.", "The remaining notes are on the crystal's structure and ground state.", "The gap in r²SCAN+rVV10 is typically 20 to 30% too narrow, by our tests."], "caution": "Some of these results are doubtful; see the notes after them.", "structure": {"cell": {"a": 4.47, "c": 7.724}, "sites": [["Ba", "1a", 0, 0, 0], ["Mg", "2d", "1/3", "2/3", 0.3772], ["As", "2d", "1/3", "2/3", 0.7265]], "relaxed_in": "r²SCAN+rVV10", "starting_structure": "a calculated one from the Materials Project"}, "values": {"host_band_gap_eV": 1.67, "stable_charges": [1, 0], "transition_levels": [{"charges": "+1/0", "above_valence_band_eV": 1.64, "below_conduction_band_eV": 0.03, "kind": "shallow donor"}], "formation_energy_with_fermi_level_at_valence_band_top_eV": {"+1": -0.98, "0": 0.67}, "formation_energy_with_fermi_level_in_mid_gap_eV": -0.14, "growth_for_these_energies": {"favours_the_defect": "most", "chemical_potentials_from_elements_at_0_K_eV": {"Al": 0.0, "Mg": -0.69}, "in_equilibrium_with": ["elemental Al", "solid AlAs from the Materials Project", "solid Ba₃Al₃As₅ from the Materials Project"]}}, "ground_state": {"method": "r²SCAN+rVV10", "program": "our DFT code", "energy_above_hull_meV_per_atom": 0, "magnetic_order": "none"}, "notes_on_the_results": {"notes": ["Aligned by the mean electrostatic potential, HSE06's valence-band top lies 0.21 eV below r²SCAN+rVV10's, and its conduction-band bottom 0.11 eV above r²SCAN+rVV10's, whose gap is 1.35 eV with the supercell's settings. Unless it is said below, a deep level stays put while those edges move, so its depth changes by that edge's shift.", "The level (+1/0) is shallow: no deeper state of its electron was found by a search that began in PBEsol, and a hydrogen-like model with a calculated band mass of 0.38 free-electron masses binds it by roughly 0.026 eV.", "At a charge of +1, it has 4 As at 2.53 to 2.57 Å and 3 Mg at 3.22 Å, where Mg had 4 As at 2.70 Å and 3 Mg at 3.20 Å.", "At a charge of −1 the extra electrons spread widely from each of the search's usual starting structures that settled in PBEsol, whose conduction band lies too low. So four distorted starting structures were relaxed again at a k-point where that band lies 0.12 eV higher. None gave a settled structure with those electrons localised in the gap. A DX centre isn't ruled out.", "With the Fermi level less than 0.98 eV above the valence-band top its energy is below zero, so it would form until it had pushed the Fermi level back."]}, "run_times": {"this_property": ["Our DFT code, r²SCAN single point, 2 runs (5 atoms): 5 s (75 k-points) and 10 s (375 k-points) on 4 vCPUs (AMD EPYC).", "Our DFT code, r²SCAN single point with band energies, 4 runs (5 atoms): from 6 s (75 k-points, bands at 12 k-points) to 11 s (75 k-points, bands at 68 k-points) on 4 vCPUs (AMD EPYC), summing to 33 s.", "Our DFT code, HSE06 single point with band energies (5 atoms, 144 k-points, bands at 1 k-point): 24 s on 16 vCPUs (AMD EPYC).", "Our DFT code, r²SCAN DFPT Γ-point phonons, permittivity and Born charges with their ground state (5 atoms, 144 k-points, 320-point k-mesh for the density and further k-points of its own for the field's response): 25 s on 16 vCPUs (AMD EPYC).", "pydefect, finite-size charge corrections, 9 runs: 2 to 3 s each on 4 vCPUs, summing to 20 s.", "Its runs, timed or not, include those on the perfect crystal, and any on an element, but not those behind its hull of competing phases."]}}